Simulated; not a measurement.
{"formula": "Ba2Pd4In3Sn", "space_group": "P-4m2", "property": "plasma frequency and Fermi velocity", "method": {"name": "r²SCAN", "program": "The DFT code and BoltzTraP2 26.3.1", "known_error": "In our tests on 28 metals, its plasma frequencies missed the measured ones by 13% in the median and were mostly too high, most of all in the magnets Fe and FeSn, at 1.7 and 2.6 times the measured."}, "notes": ["BoltzTraP2 interpolated the bands from 550 irreducible k-points. The sums over the Fermi surface are at 300 K, without spin–orbit coupling. The plasma frequency is Drude's, unscreened. All electrons are taken to have one mean free path λ, which isn't calculated. Correlations that make electrons heavier are left out."], "structure": {"cell": {"a": 4.826, "c": 10.595}, "sites": [["Ba", "2g", 0, 0.5, 0.239], ["Pd", "1a", 0, 0, 0], ["Pd", "1b", 0.5, 0.5, 0], ["Pd", "2g", 0, 0.5, 0.6235], ["In", "1c", 0.5, 0.5, 0.5], ["In", "2g", 0, 0.5, 0.8822], ["Sn", "1d", 0, 0, 0.5]], "relaxed_in": "r²SCAN", "starting_structure": "a calculated one from the Alexandria database"}, "values": {"plasma_frequency_eV": 4.05, "rms_fermi_velocity_1e5_m_per_s": 5.46, "resistivity_times_mean_free_path_1e-16_ohm_m2": 17.2, "lowest_plasma_frequency_eV": 2.77, "highest_plasma_frequency_eV": 4.56, "resistivity_times_mean_free_path_along_best_axis_1e-16_ohm_m2": 13.5, "resistivity_times_mean_free_path_along_worst_axis_1e-16_ohm_m2": 37.3}, "ground_state": {"method": "r²SCAN", "program": "dft", "energy_above_hull_meV_per_atom": 23, "magnetic_order": "none"}, "notes_on_the_results": {"notes": ["The plasma frequency is 4.56 eV in the ab plane and 2.77 along c, with a root mean square of 4.05. On their own k-mesh, these sums have 0.52 states per eV and atom at the Fermi level.", "The resistivity times λ is 13.5 × 10⁻¹⁶ Ω m² in the ab plane and 37.3 along c, with a harmonic mean of 17.2."]}, "run_times": {"this_property": ["r²SCAN single point with band energies (10 atoms, 192 k-points, bands at 40 k-points): 34 s on 4 vCPUs (AMD EPYC).", "r²SCAN single point with band energies, 6 runs (10 atoms, 192 k-points): from 14 s (bands at 93 k-points) to 39 s (bands at 320 k-points) on 16 vCPUs (AMD EPYC), summing to 2.9 min.", "BoltzTraP2, band interpolation and Boltzmann transport, 4 runs (10 atoms, 8 bands): from 3 s (40 irreducible k-points) to 6 s (550 irreducible k-points) on 4 vCPUs (AMD EPYC), summing to 15 s.", "Together these used 49 vCPU-minutes."]}}